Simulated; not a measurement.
{"formula": "V6C5", "space_group": "P3_112", "property": "surface energy and work function", "of": {"face": "(2 -1 -1 4)", "termination": "V6C5, with V6C5 at 2.07 Å beneath it as cut"}, "method": {"name": "r²SCAN on a slab", "program": "dft", "known_error": "In our r²SCAN tests, work functions were 0.2 eV too low on average and up to 0.7 (37 faces of 16 crystals), and five elements' mean surface energies within 21% of measurement; compounds' are untested."}, "notes": ["The surface stress is rough: in our test on one face of a metal, it went from 0.8 to 1.9 N/m with the mesh and the thickness.", "The cut breaks 46.6 V–V (2.80 to 3.18 Å) and 19.4 V–C (1.91 to 2.13 Å) bonds per nm², for the two new faces together.", "The slab is bare and stoichiometric. A learned potential (PET-OMat) chose its cut and starting positions, from which r²SCAN relaxed it. A reconstruction may have been missed, and no other thickness was tried."], "caution": "The crystal's structure or ground state is in some doubt; see the notes after the results.", "structure": {"cell": {"a": 5.083, "c": 14.3}, "sites": [["V", "6c", 0.1357, 0.2475, 0.4094], ["V", "6c", 0.1109, 0.5844, 0.2509], ["V", "6c", 0.4719, 0.2223, 0.2518], ["C", "3a", 0.1078, 0.8922, "1/3"], ["C", "3a", 0.4439, 0.5561, "1/3"], ["C", "3a", 0.7798, 0.2202, "1/3"], ["C", "3b", 0.4461, 0.5539, "5/6"], ["C", "3b", 0.7798, 0.2202, "5/6"]], "relaxed_in": "r²SCAN", "starting_structure": "a measured one from the Crystallography Open Database", "slab": {"atoms": 165, "thickness_A": 10.4, "surface_cell": {"a": 8.8, "b": 17.55, "gamma": 90.0}}}, "values": {"surface_energy_J_per_m2": 2.03, "work_function_eV": 4.12, "tensile_surface_stress_averaged_over_directions_N_per_m": 4.7, "outer_atoms_move_out_from_slab_middle_A": {"V": {"least": -0.32, "greatest": 0.01}, "C": 0.08}}, "ground_state": {"method": "r²SCAN", "program": "dft", "energy_above_hull_meV_per_atom": 0, "magnetic_order": "none"}, "notes_on_the_results": {"notes": ["The remaining notes are on the crystal's structure and ground state.", "Learned potentials relaxed some other structures of this formula and put them higher, and DFT didn't calculate them, so one may still be lower."]}, "run_times": {"this_property": ["The learned potential PET-OMat, first guess at the structure, which DFT may not use (33 atoms): 7 s on 4 vCPUs (Intel Xeon).", "The learned potential PET-OMat, screening and relaxations of candidate slabs, 4 runs: from 69 s (at most 112 atoms, 1 face) to 3.0 min (at most 200 atoms, 10 faces) on 16 vCPUs, summing to 8.0 min.", "r²SCAN relaxation in a fixed cell, 6 runs (cell with vacuum): from 61 s (33 atoms, 64 k-points, 5 steps) to 6.8 min (165 atoms, 15 k-points, 5 steps) on 16 vCPUs (AMD EPYC), summing to 16 min.", "r²SCAN single point, 9 runs: from 40 s (33 atoms, 605 k-points) to 4.4 min (165 atoms, 28 k-points, cell with vacuum) on 16 vCPUs (AMD EPYC), summing to 20 min.", "r²SCAN single point (33 atoms, 896 k-points): 11 s on one H100 GPU.", "Together these used 12 vCPU-hours and 11 s of an H100.", "These runs were for 6 cuts of its faces together."]}}